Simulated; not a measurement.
{"defect": "interstitial O", "place": "4.0 Å into the amorphous SiO₂ from interface 1, amorphous HfO₂ under amorphous SiO₂", "stack": "amorphous HfO₂ on amorphous SiO₂", "series": ["interstitial O beside site 44 in a stack of amorphous HfO₂ on amorphous SiO₂, and in stacks of the same bonding, by the share of Zr among Hf and Zr"], "model": "The clean cell has 225 atoms and is 11.0 × 11.0 Å in the plane. It repeats 12 Å of amorphous HfO₂ and 12 Å of amorphous SiO₂, with no vacuum. The periodic stack has 12 Å of amorphous HfO₂ and 12 Å of amorphous SiO₂, with two abrupt interfaces and no hydrogen. Both glasses were melted and quenched together, with walls to keep their cations from mixing, on the learned potential NEP89, and then annealed on the learned potential PET-MAD, while a restraint kept the layers from polarising along the normal. This one was chosen from 12 that r²SCAN relaxed, by their energies, gaps, built-in fields and odd coordinations. r²SCAN aged it by keeping whichever of 441 local disturbances lowered it, and relaxed its atoms and its period at a fixed area. It is one model of many possible local structures.", "method": "Plane-wave PAW DFT in our DFT code, with waves that fade out about a cutoff of 510 eV and end at 561, the one k-point (¼, ¼, ¼) and 0.01 eV of Gaussian smearing. The meta-GGA r²SCAN and the screened hybrid HSE06 each relaxed all the atoms, at a fixed lattice. The learned potential PET-MAD, which knows no charge, relaxed 74 starts near this site and proposed 25 forms. Rough neutral single points, and then the relaxed states' orbitals, suggested which charges could be stable with the Fermi level between about -0.8 and 6.7 eV on HSE06's scale below. No charge past ±4 was tried, nor past ±2 in a cell that differs from the clean one only by an O atom or an added H. r²SCAN relaxed the likeliest forms, and some that were built by rule, with the charge +2, +1, 0, −1 or −2. In each charge that it held, it also relaxed any new form among the lowest two that another learned potential found from those forms and 32 or more distortions. That search had two rounds, whose starts and forms are counted together, repeats included. The second had more and other distortions, and handed up to twice as many forms to r²SCAN. HSE06 relaxed the lowest of them and further starts, with the charge +2, +1, 0, −1 or −2. Each charge's lowest state was then solved again, in every functional, with a free spin and a search for lower electronic states. A charge counts only if it stays at the defect. Its periodic images are removed by this study's own solution of Komsa and Pasquarello's model, with a Gaussian charge and a fitted dipole between layers of calculated permittivity, lined up at the far atoms. As a check, HSE06 relaxed each state again in a cell of twice the area, without that search. A layer's band edges are calculated apart, in the same functional on a k-mesh, and lined up by the potential at its inner atoms. They are the bulk material's, and lack a thin layer's confinement, though a monolayer's are those of the lone sheet. A crystal's have r²SCAN's shift from spin–orbit coupling, which nothing else has, and a glass's lie in the tails of its bands. No energy has vibrations or temperature.", "known_errors": "Against 10 measured levels of dangling bonds at Si and SiC under SiO₂, HSE06 was 0.58 eV off on average (28% of the gap). That failed our check, as it did no better between like cases than predicting no change. On Si its +1/0 levels were on average 0.31 eV too low (28%), and its 0/−1 levels 0.13 eV too high (12%). On SiC those of a C adatom over a second-layer C, which may not be the measured centre, were 2.01 eV too high (62%). Against 46 measured levels of main-group defects in bulk crystals, placed in the middle of such stacks' channels, HSE06 gave a value for 43, and was 0.13 eV off on average (7% of the gap). That missed our marks, but beat predicting no change between like cases. Against 24 measured levels of transition metals placed likewise, HSE06 was 0.18 eV off on average (13% of the gap). That passed our check. Against 9 measured levels in insulators, which are less surely assigned, HSE06 gave a value for 7, and was 0.54 eV off on average (8% of the insulator's calculated gap), mostly too low. That missed our marks, but beat predicting no change between like cases. Against 36 measured valence offsets at insulators, HSE06 was 0.73 eV off on average (36% of their size), mostly too low. That missed our marks, but beat predicting no change between like cases. HSE06's isotropic hyperfine couplings were a median of 22% from 9 measured ones. That missed our marks, but beat predicting no change between like cases. This stack's HSE06 barrier for holes from amorphous HfO₂ into amorphous SiO₂, as a mean over its interfaces, is 0.37 eV (36%) under the median of 2 laboratories' measurements. A 4×4 k-mesh moved r²SCAN's formation energies of seven defects by up to 0.03 eV (about 1%) in a stack on Si that is 12 Å wide, and a Si vacancy's by 0.18 eV (about 5%) in one of 11 Å. The search for forms had one round unless the method says two, and it can miss a lower one, above all in a glass. After one round, a harder search put some charge over 0.1 eV lower in r²SCAN in 18 of 70 random defects, by 0.55 eV on average (19% of those formation energies) and up to 1.3. After two, a third round did so in 8 of 50 others, by 0.47 eV on average (23% of those formation energies) and up to 1.0. A state with fewer than two unpaired electrons had our DFT code's light search for lower electronic states, and its standard one lowered none of 180 such states. In 139 defects, VASP's r²SCAN levels on the same structures differed by 0.02 eV on average (0.8% of the first layer's HSE06 gap).", "notes": ["In HSE06's charge −1 and −2 the added atom has displaced one of the stack's own, which leaves O47 as the interstitial. ", "In HSE06's charge 0 the added atom has pushed one of the stack's own over 2 Å away. The place given is the added atom's, and the trap may lie several Å from it.", "In HSE06's charge −2 the atoms that have moved or rebonded reach nearly or right across the cell, so that form may need its own periodic images. ", "The defect may have further levels in its own layer's wider gap, since a charge whose orbital lies in the bands of amorphous HfO₂ can't be kept on it here.", "In charge +2 it lies 0.6 Å into the amorphous SiO₂ from interface 1, amorphous HfO₂ under amorphous SiO₂.", "In charge +1 it lies 1.8 Å into the amorphous SiO₂ from interface 1, amorphous HfO₂ under amorphous SiO₂.", "In charge −1 it lies 2.9 Å into the amorphous HfO₂ from interface 1, amorphous HfO₂ under amorphous SiO₂.", "In charge −2 it lies 3.0 Å into the amorphous HfO₂ from interface 1, amorphous HfO₂ under amorphous SiO₂."], "conventions": "Edges, levels and orbitals count from each functional's own valence edge of amorphous HfO₂, where that layer comes nearest to the defect. A formation energy has the Fermi level there, and exchanges atoms with O₂ molecules. Atoms keep their numbers in the clean stack. The near atoms' places count from the defect's centre, with z across the layers. Each is at its periodic image nearest that, so a bond may cross the cell's edge. An IAO charge is an atom's charge in our DFT code's intrinsic atomic orbitals. A distortion includes any shift of whole layers against each other, which so small a cell can exaggerate.", "band_edges_eV": {"HSE06": {"amorphous HfO₂": {"valence": 0.0, "conduction": 5.55}, "amorphous SiO₂": {"valence": -0.78, "conduction": 6.69}}, "HISS": {"amorphous HfO₂": {"valence": 0.0, "conduction": 6.36}, "amorphous SiO₂": {"valence": -0.89, "conduction": 7.65}}, "TASK": {"amorphous HfO₂": {"valence": 0.0, "conduction": 5.32}, "amorphous SiO₂": {"valence": -0.8, "conduction": 7.7}}, "r²SCAN": {"amorphous HfO₂": {"valence": 0.0, "conduction": 4.44}, "amorphous SiO₂": {"valence": -0.7, "conduction": 5.66}}}, "lowest held charges as the Fermi level rises through the gap of amorphous HfO₂": {"HSE06": ["+2", "+1", "0", "−2"], "HISS": ["+2", "+1", "0", "−2"], "TASK": ["+1", "0", "−2"], "r²SCAN": ["+1", "0", "−2"]}, "charge_transition_levels": [{"charges": "+2/+1", "eV": {"HSE06": 0.82, "HISS": 1.12, "TASK": -0.04, "r²SCAN": -0.02}, "against amorphous HfO₂": {"in the gap": ["HSE06", "HISS"], "under the valence edge": ["TASK", "r²SCAN"]}, "in_HSE06": {"both_charges_can_be_the_lowest": true, "note": "The two charges differ in their bonds, so the distortion and any relaxation energy include that rebonding, which may have a barrier.", "from the edges of amorphous HfO₂, eV": {"over_valence": 0.82, "under_conduction": 4.73}, "from the edges of amorphous SiO₂, eV": {"over_valence": 1.61, "under_conduction": 5.86}, "at the fixed atoms of charge +2": {"vertical_level_eV": 5.1, "relaxation_energy_eV": 4.28}, "eV in a cell of twice the area": 0.77}}, {"charges": "+1/0", "eV": {"HSE06": 1.12, "HISS": 1.66, "TASK": 0.51, "r²SCAN": 0.33}, "against amorphous HfO₂": {"in the gap": ["HSE06", "HISS", "TASK", "r²SCAN"]}, "in_HSE06": {"both_charges_can_be_the_lowest": true, "note": "The two charges differ in their bonds, so the distortion and any relaxation energy include that rebonding, which may have a barrier.", "from the edges of amorphous HfO₂, eV": {"over_valence": 1.12, "under_conduction": 4.44}, "from the edges of amorphous SiO₂, eV": {"over_valence": 1.9, "under_conduction": 5.57}, "at the fixed atoms of charge +1": {"vertical_level_eV": 4.28, "relaxation_energy_eV": 3.16}, "eV in a cell of twice the area": 1.1}}, {"charges": "0/−1", "eV": {"HSE06": 1.99, "HISS": 2.59, "TASK": 0.97, "r²SCAN": 0.87}, "against amorphous HfO₂": {"in the gap": ["HSE06", "HISS", "TASK", "r²SCAN"]}, "in_HSE06": {"both_charges_can_be_the_lowest": false, "mass_weighted_distortion_angstrom_root_u": 24.5, "note": "The two charges differ in their bonds, so the distortion and any relaxation energy include that rebonding, which may have a barrier.", "from the edges of amorphous HfO₂, eV": {"over_valence": 1.99, "under_conduction": 3.57}, "from the edges of amorphous SiO₂, eV": {"over_valence": 2.77, "under_conduction": 4.7}, "eV in a cell of twice the area": 2.08}}, {"charges": "0/−2", "eV": {"HSE06": 1.57, "HISS": 2.12, "TASK": 0.67, "r²SCAN": 0.67}, "against amorphous HfO₂": {"in the gap": ["HSE06", "HISS", "TASK", "r²SCAN"]}, "in_HSE06": {"both_charges_can_be_the_lowest": true, "mass_weighted_distortion_angstrom_root_u": 24.4, "note": "The two charges differ in their bonds, so the distortion and any relaxation energy include that rebonding, which may have a barrier.", "from the edges of amorphous HfO₂, eV": {"over_valence": 1.57, "under_conduction": 3.98}, "from the edges of amorphous SiO₂, eV": {"over_valence": 2.35, "under_conduction": 5.12}}}, {"charges": "−1/−2", "eV": {"HSE06": 1.15, "HISS": 1.66, "TASK": 0.36, "r²SCAN": 0.47}, "against amorphous HfO₂": {"in the gap": ["HSE06", "HISS", "TASK", "r²SCAN"]}, "in_HSE06": {"both_charges_can_be_the_lowest": false, "mass_weighted_distortion_angstrom_root_u": 9.3, "note": "The two charges differ in their bonds, so the distortion and any relaxation energy include that rebonding, which may have a barrier.", "from the edges of amorphous HfO₂, eV": {"over_valence": 1.15, "under_conduction": 4.4}, "from the edges of amorphous SiO₂, eV": {"over_valence": 1.94, "under_conduction": 5.54}, "at the fixed atoms of charge −1": {"vertical_level_eV": 3.41, "relaxation_energy_eV": 2.26}}}], "U = E(q+1) + E(q−1) − 2E(q), in eV, by q": {"+1": {"HSE06": 0.29, "HISS": 0.54, "TASK": 0.55, "r²SCAN": 0.36}, "0": {"HSE06": 0.87, "HISS": 0.93, "TASK": 0.47, "r²SCAN": 0.54}, "−1": {"HSE06": -0.83, "HISS": -0.94, "TASK": -0.61, "r²SCAN": -0.4}}, "charge_states": [{"charge": "+2", "formation_energy_eV": {"HSE06": -0.47, "HISS": -1.32, "r²SCAN": 1.09}, "in_HSE06": {"net_spin_moment_mu_B": 0, "atoms": [{"atom": "O226", "bonds_angstrom": {"O210": 1.417, "O44": 1.43}, "bond_angles_degrees": [102.5], "iao_charge": 0.03}, {"atom": "Hf28", "bonds_angstrom": {"O75": 2.008, "O115": 2.028, "O216": 2.041, "O183": 2.048, "O92": 2.112, "O212": 2.37}, "iao_charge": 1.59, "iao_charge_in_the_clean_stack": 1.59}, {"atom": "O89", "bonds_angstrom": {"Hf26": 1.982, "Hf2": 2.228, "Hf31": 2.259}, "bond_angles_degrees": [87.3, 109.6, 146.2], "iao_charge": -0.78, "iao_charge_in_the_clean_stack": -0.8}, {"atom": "Hf40", "bonds_angstrom": {"O50": 1.938, "O46": 1.962, "O222": 2.03, "O198": 2.164, "O114": 2.207}, "iao_charge": 1.67, "iao_charge_in_the_clean_stack": 1.68}, {"atom": "O207", "bonds_angstrom": {"Si136": 1.649, "Hf36": 1.933}, "bond_angles_degrees": [139.7], "iao_charge": -0.81, "iao_charge_in_the_clean_stack": -0.89}], "new_bonds_angstrom": {"O44–O226": 1.43, "O210–O226": 1.42}, "broken_bonds_angstrom": {"Hf28–O89": 2.88, "Hf40–O207": 3.16}, "largest_move_of_a_host_atom_angstrom": {"within 5 Å": 0.59, "beyond": 0.59}, "localised_orbitals": [{"eV": 4.52, "spin": "both", "filling": 0.0, "share_on_the_near_atoms": 0.8, "largest_shares": {"O226": 0.23, "O210": 0.19, "Hf1": 0.12, "O44": 0.1}}], "included_correction_for_periodic_images_eV": 0.27, "near_atoms_angstrom": {"O200": [-0.29, -0.53, 0.05], "Si152": [0.5, 0.17, 1.29], "Si155": [-1.83, -0.59, -0.44], "O110": [1.82, 0.93, 0.72], "O174": [-0.34, 1.3, 2.1], "O192": [-2.06, 0.52, -1.58], "O68": [0.82, -0.95, 2.41], "O182": [-2.68, -0.22, 0.87], "O44": [1.78, 1.06, -2.54], "O196": [-2.42, -2.05, -0.94], "O226": [1.3, -0.03, -3.33], "Si144": [2.43, 2.39, 1.15], "O116": [2.46, -2.71, -1.42], "Si126": [-2.46, 0.81, -3.11], "Si121": [-3.33, -1.16, 1.99], "Si133": [0.33, -1.25, 3.93], "O90": [-2.39, 3.45, -0.36], "Si136": [1.62, 4.15, -1.36], "O210": [1.25, 0.54, -4.63], "O207": [2.3, 3.67, -2.79], "Hf36": [1.92, 2.52, -4.29], "O114": [3.0, 3.33, -5.79], "O75": [0.88, -0.35, 7.59], "O46": [4.97, 5.49, -3.16], "Hf40": [4.34, 4.85, -4.9], "O198": [2.72, -5.04, -5.8], "O222": [-5.4, 3.29, -5.23], "O216": [2.22, -2.7, 8.64], "Hf28": [1.26, -1.07, 9.43], "O115": [3.05, -0.12, 9.46], "O212": [-0.5, -2.66, 9.58], "O50": [-5.47, 5.45, -6.31], "O183": [-0.46, -0.22, 10.14], "Hf31": [3.68, 1.72, 10.23], "Hf26": [-0.24, 1.53, 11.25], "O89": [1.71, 1.17, 11.17], "O92": [1.71, -2.25, 11.12], "Hf2": [2.63, 1.65, -11.22]}}, "change of HSE06's formation energy in a cell of twice the area, eV": 0.01, "higher_forms_without_the_electronic_search": {"HSE06": [{"eV_higher": 0.42, "net_spin_moment_mu_B": 0, "new_bonds_angstrom": {"Hf23–O58": 2.62, "O161–O226": 1.45, "O210–O226": 1.42}, "broken_bonds_angstrom": {"Hf28–O89": 2.83}}], "r²SCAN": [{"eV_higher": 0.15, "net_spin_moment_mu_B": 0, "new_bonds_angstrom": {"Hf1–O226": 2.19, "O210–O226": 1.36}, "broken_bonds_angstrom": {"Hf28–O89": 2.91}}, {"eV_higher": 0.79, "net_spin_moment_mu_B": 0, "new_bonds_angstrom": {"O44–O226": 1.21, "O72–Si154": 1.72}, "broken_bonds_angstrom": {"O44–Si154": 3.25}}, {"eV_higher": 0.93, "net_spin_moment_mu_B": 0, "new_bonds_angstrom": {"O44–O226": 1.21, "Si154–O207": 1.75}, "broken_bonds_angstrom": {"Hf17–O78": 2.84, "Hf28–O89": 2.83, "Hf36–O44": 4.2, "Hf40–O207": 4.29, "O44–Si154": 3.91}}]}}, {"charge": "+1", "formation_energy_eV": {"HSE06": 0.35, "HISS": -0.2, "r²SCAN": 1.07}, "in_HSE06": {"net_spin_moment_mu_B": 1, "atoms": [{"atom": "O226", "bonds_angstrom": {"O44": 1.325}, "iao_charge": -0.07}], "new_bonds_angstrom": {"O44–O226": 1.33}, "largest_move_of_a_host_atom_angstrom": {"within 5 Å": 0.31, "beyond": 0.14}, "hirshfeld_spins": {"O226": 0.76, "O44": 0.19}, "hyperfine_couplings_MHz": [{"atom": "O226", "isotope": "O-17", "isotropic": -50.5, "principal_values": [-322.7, 85.3, 86.0]}, {"atom": "O44", "isotope": "O-17", "isotropic": -27.2, "principal_values": [-99.4, 7.0, 10.7]}, {"atom": "Si154", "isotope": "Si-29", "isotropic": 7.1, "principal_values": [5.1, 8.0, 8.3]}, {"atom": "O200", "isotope": "O-17", "isotropic": -3.5, "principal_values": [-6.7, -1.8, -1.8]}], "localised_orbitals": [{"eV": -1.05, "spin": "up", "filling": 1.0, "share_on_the_near_atoms": 0.42, "largest_shares": {"O226": 0.27, "O44": 0.09}}, {"eV": -0.57, "spin": "down", "filling": 1.0, "share_on_the_near_atoms": 0.88, "largest_shares": {"O226": 0.62, "O44": 0.17}}, {"eV": 3.17, "spin": "down", "filling": 0.0, "share_on_the_near_atoms": 0.98, "largest_shares": {"O226": 0.72, "O44": 0.18}}], "included_correction_for_periodic_images_eV": 0.08, "near_atoms_angstrom": {"O200": [-0.36, -0.5, 0.13], "Si152": [0.47, 0.25, 1.32], "Si155": [-1.88, -0.56, -0.43], "O110": [1.76, 1.02, 0.69], "O226": [1.06, 0.23, -2.14], "O174": [-0.37, 1.41, 2.1], "O192": [-2.07, 0.51, -1.6], "O68": [0.86, -0.83, 2.45], "O182": [-2.78, -0.13, 0.84], "O44": [1.86, 1.26, -2.39], "O196": [-2.45, -2.04, -0.9], "Si144": [2.38, 2.51, 1.01], "O116": [2.51, -2.75, -1.3], "Si121": [-3.37, -1.01, 2.03], "Si126": [-2.49, 0.79, -3.13], "Si133": [0.37, -1.2, 3.95], "O90": [-2.31, 3.45, -0.4]}}, "change of HSE06's formation energy in a cell of twice the area, eV": -0.05, "higher_forms_without_the_electronic_search": {"HSE06": [{"eV_higher": 0.09, "net_spin_moment_mu_B": 1, "new_bonds_angstrom": {"O44–O226": 1.3, "Si154–O226": 1.74}, "broken_bonds_angstrom": {"Hf40–O207": 2.99, "O44–Si154": 2.7}}], "r²SCAN": [{"eV_higher": 0.08, "net_spin_moment_mu_B": 1, "new_bonds_angstrom": {"O44–O226": 1.32, "Si154–O226": 1.74}, "broken_bonds_angstrom": {"O44–Si154": 2.69}}]}}, {"charge": "0", "formation_energy_eV": {"HSE06": 1.47, "HISS": 1.45, "r²SCAN": 1.4}, "in_HSE06": {"net_spin_moment_mu_B": 0, "atoms": [{"atom": "O226", "bonds_angstrom": {"Si155": 1.603, "Si152": 1.61}, "bond_angles_degrees": [133.4], "iao_charge": -0.91}, {"atom": "Si152", "bonds_angstrom": {"O110": 1.608, "O226": 1.61, "O68": 1.618, "O174": 1.624}, "bond_angles_degrees": [104.4, 105.4, 106.6, 112.9, 113.0, 114.5], "iao_charge": 1.84, "iao_charge_in_the_clean_stack": 1.84}, {"atom": "O200", "bonds_angstrom": {"O196": 1.436, "Si155": 1.657}, "bond_angles_degrees": [109.8], "iao_charge": -0.47, "iao_charge_in_the_clean_stack": -0.91}, {"atom": "Si155", "bonds_angstrom": {"O192": 1.594, "O182": 1.597, "O226": 1.603, "O200": 1.657}, "bond_angles_degrees": [103.8, 106.6, 110.0, 110.5, 111.4, 114.3], "iao_charge": 1.85, "iao_charge_in_the_clean_stack": 1.85}, {"atom": "O196", "bonds_angstrom": {"O200": 1.436, "Si134": 1.643}, "bond_angles_degrees": [110.0], "iao_charge": -0.48, "iao_charge_in_the_clean_stack": -0.9}], "new_bonds_angstrom": {"Si152–O226": 1.61, "Si155–O226": 1.6, "O196–O200": 1.44}, "broken_bonds_angstrom": {"Si152–O200": 3.93, "Si155–O196": 2.53}, "largest_move_of_a_host_atom_angstrom": {"within 5 Å": 2.08, "beyond": 0.28}, "included_correction_for_periodic_images_eV": 0.0, "near_atoms_angstrom": {"O226": [0.0, 0.0, 0.0], "Si155": [-1.52, -0.3, -0.4], "Si152": [0.71, 0.46, 1.37], "O110": [2.07, 1.18, 0.89], "O182": [-2.39, -0.14, 0.93], "O200": [-1.5, -1.89, -0.87], "O192": [-2.08, 0.62, -1.58], "O68": [0.93, -0.75, 2.41], "O174": [-0.15, 1.58, 2.18], "O44": [1.86, 1.54, -2.37], "O196": [-2.79, -2.48, -0.66], "Si144": [2.56, 2.73, 1.04], "O116": [2.45, -2.73, -1.29], "Si121": [-3.22, -1.01, 1.98], "Si126": [-2.5, 0.78, -3.13], "O90": [-2.23, 3.41, -0.4], "Si133": [0.44, -1.12, 3.92], "Si134": [-3.44, -2.93, -2.1]}}, "change of HSE06's formation energy in a cell of twice the area, eV": -0.06, "higher_forms_without_the_electronic_search": {"HSE06": [{"eV_higher": 0.04, "net_spin_moment_mu_B": 0, "new_bonds_angstrom": {"Hf22–O216": 2.58, "Si155–O226": 1.66, "O200–O226": 1.43}, "broken_bonds_angstrom": {"Si155–O200": 2.49}}], "r²SCAN": [{"eV_higher": 0.06, "net_spin_moment_mu_B": 0, "new_bonds_angstrom": {"Hf22–O216": 2.54, "Si155–O226": 1.66, "O200–O226": 1.47}, "broken_bonds_angstrom": {"Si155–O200": 2.5}}, {"eV_higher": 0.1, "net_spin_moment_mu_B": 0, "new_bonds_angstrom": {"Hf3–O210": 2.25, "Hf36–O226": 2.04, "O44–O226": 1.49}, "broken_bonds_angstrom": {"Hf35–O43": 3.01}}, {"eV_higher": 0.43, "net_spin_moment_mu_B": 0, "new_bonds_angstrom": {"O44–O226": 1.48, "Si154–O226": 1.66}, "broken_bonds_angstrom": {"O44–Si154": 2.73}}, {"eV_higher": 0.55, "net_spin_moment_mu_B": 2, "new_bonds_angstrom": {"Hf1–O226": 2.08, "Hf19–O226": 2.03, "Hf23–O226": 2.11, "Hf33–O47": 2.15}, "broken_bonds_angstrom": {"Hf19–O47": 4.31, "Hf24–O195": 2.83, "Hf33–O215": 3.05}}, {"eV_higher": 1.23, "net_spin_moment_mu_B": 0, "new_bonds_angstrom": {"O44–Si136": 1.81, "Si154–O226": 1.65, "O206–O226": 1.48}, "broken_bonds_angstrom": {"Si154–O206": 2.32}}]}}, {"charge": "−1", "formation_energy_eV": {"HSE06": 3.46, "HISS": 4.05, "r²SCAN": 2.27}, "in_HSE06": {"net_spin_moment_mu_B": 1, "atoms": [{"atom": "O226", "bonds_angstrom": {"Hf19": 2.032, "Hf1": 2.057, "Hf23": 2.159}, "bond_angles_degrees": [104.6, 106.6, 135.9], "iao_charge": -0.76}, {"atom": "O215", "bonds_angstrom": {"Hf10": 2.055, "Hf1": 2.156}, "bond_angles_degrees": [160.4], "iao_charge": -0.53, "iao_charge_in_the_clean_stack": -0.8}, {"atom": "O47", "bonds_angstrom": {"Hf23": 2.059, "Hf33": 2.107, "Hf1": 2.113}, "bond_angles_degrees": [106.2, 111.6, 137.3], "iao_charge": -0.64, "iao_charge_in_the_clean_stack": -0.76}, {"atom": "Hf1", "bonds_angstrom": {"O210": 1.981, "O224": 2.016, "O226": 2.057, "O47": 2.113, "O215": 2.156, "O43": 2.214}, "iao_charge": 1.59, "iao_charge_in_the_clean_stack": 1.58}, {"atom": "O79", "bonds_angstrom": {"Hf35": 2.014, "Hf3": 2.043, "Hf6": 2.268}, "bond_angles_degrees": [101.7, 101.8, 124.2], "iao_charge": -0.75, "iao_charge_in_the_clean_stack": -0.74}, {"atom": "Hf19", "bonds_angstrom": {"O209": 1.947, "O226": 2.032, "O71": 2.045, "O43": 2.065, "O100": 2.112, "O198": 2.254}, "iao_charge": 1.51, "iao_charge_in_the_clean_stack": 1.55}, {"atom": "Hf33", "bonds_angstrom": {"O107": 2.028, "O47": 2.107, "O77": 2.144, "O189": 2.149, "O219": 2.206, "O195": 2.26, "O106": 2.294}, "iao_charge": 1.6, "iao_charge_in_the_clean_stack": 1.56}], "new_bonds_angstrom": {"Hf1–O226": 2.06, "Hf6–O79": 2.27, "Hf19–O226": 2.03, "Hf23–O226": 2.16, "Hf33–O47": 2.11}, "broken_bonds_angstrom": {"Hf1–O79": 2.88, "Hf19–O47": 4.21, "Hf33–O215": 2.84}, "largest_move_of_a_host_atom_angstrom": {"within 5 Å": 2.18, "beyond": 0.35}, "hirshfeld_spins": {"O215": 0.64, "O47": 0.26}, "hyperfine_couplings_MHz": [{"atom": "O215", "isotope": "O-17", "isotropic": -65.0, "principal_values": [-282.2, 42.9, 44.4]}, {"atom": "O47", "isotope": "O-17", "isotropic": -56.1, "principal_values": [-149.3, -9.6, -9.4]}, {"atom": "O177", "isotope": "O-17", "isotropic": -6.2, "principal_values": [-18.9, 0.1, 0.2]}, {"atom": "Hf10", "isotope": "Hf-177", "isotropic": -11.4, "principal_values": [-12.6, -12.3, -9.2]}], "localised_orbitals": [{"eV": 3.04, "spin": "down", "filling": 0.0, "share_on_the_near_atoms": 0.85, "largest_shares": {"O215": 0.56, "O47": 0.23}}], "included_correction_for_periodic_images_eV": 0.03, "near_atoms_angstrom": {"O200": [-0.31, -0.56, 0.11], "Si152": [0.52, 0.19, 1.29], "Si155": [-1.84, -0.58, -0.46], "O110": [1.83, 0.95, 0.69], "O174": [-0.34, 1.33, 2.07], "O192": [-2.01, 0.53, -1.59], "O68": [0.92, -0.87, 2.45], "O182": [-2.73, -0.18, 0.82], "O196": [-2.42, -2.03, -0.95], "O44": [1.81, 1.42, -2.49], "Si144": [2.41, 2.47, 0.95], "O116": [2.43, -2.77, -1.25], "Si121": [-3.33, -1.09, 1.99], "Si126": [-2.47, 0.86, -3.1], "O90": [-2.29, 3.44, -0.4], "Si133": [0.41, -1.25, 3.94], "O209": [1.98, -3.79, -3.56], "O226": [-0.31, -2.18, -5.15], "O210": [1.71, 0.52, -5.34], "Hf23": [-2.43, -1.84, -5.34], "Hf10": [-1.52, 2.74, -5.47], "O215": [-0.6, 1.07, -6.24], "Hf1": [0.56, -0.74, -6.34], "Hf19": [0.92, -3.79, -5.2], "O71": [-0.58, -4.88, -4.33], "O47": [-1.49, -0.76, -6.83], "O195": [-3.3, 1.88, -6.16], "O43": [1.87, -2.52, -6.52], "O77": [-3.88, -0.75, -6.44], "O198": [2.62, -5.19, -5.73], "O79": [3.11, -0.19, -7.58], "Hf33": [-2.85, 0.47, -7.86], "O224": [0.6, -0.82, -8.35], "O100": [0.33, -4.88, -6.91], "Hf3": [3.4, 1.83, -7.66], "Hf6": [5.23, -0.95, -7.35], "O219": [-1.16, 1.44, -8.9], "Hf35": [2.43, -1.3, -9.11], "O106": [-3.64, 2.5, -8.59], "O189": [-2.17, -0.75, -9.49], "O107": [-4.65, 0.14, -8.75]}}, "change of HSE06's formation energy in a cell of twice the area, eV": 0.03}, {"charge": "−2", "formation_energy_eV": {"HSE06": 4.61, "HISS": 5.7, "r²SCAN": 2.74}, "in_HSE06": {"net_spin_moment_mu_B": 0, "atoms": [{"atom": "O226", "bonds_angstrom": {"Hf19": 1.999, "Hf1": 2.06, "Hf23": 2.185}, "bond_angles_degrees": [99.3, 108.1, 134.0], "iao_charge": -0.75}, {"atom": "Hf1", "bonds_angstrom": {"O210": 1.976, "O224": 2.019, "O226": 2.06, "O47": 2.09, "O215": 2.218, "O43": 2.277}, "iao_charge": 1.6, "iao_charge_in_the_clean_stack": 1.58}, {"atom": "O79", "bonds_angstrom": {"Hf35": 1.996, "Hf3": 2.041, "Hf6": 2.263}, "bond_angles_degrees": [102.0, 102.1, 123.6], "iao_charge": -0.74, "iao_charge_in_the_clean_stack": -0.74}, {"atom": "Hf19", "bonds_angstrom": {"O209": 1.955, "O226": 1.999, "O71": 2.045, "O43": 2.085, "O100": 2.11, "O198": 2.256}, "iao_charge": 1.5, "iao_charge_in_the_clean_stack": 1.55}, {"atom": "O47", "bonds_angstrom": {"Hf23": 2.012, "Hf33": 2.038, "Hf1": 2.09}, "bond_angles_degrees": [104.1, 109.5, 111.0], "iao_charge": -0.7, "iao_charge_in_the_clean_stack": -0.76}, {"atom": "Hf33", "bonds_angstrom": {"O47": 2.038, "O107": 2.106, "O189": 2.134, "O77": 2.136, "O215": 2.145, "O219": 2.287, "O195": 2.489}, "iao_charge": 1.61, "iao_charge_in_the_clean_stack": 1.56}, {"atom": "O106", "bonds_angstrom": {"Hf38": 1.964, "Hf20": 2.044}, "bond_angles_degrees": [116.9], "iao_charge": -0.79, "iao_charge_in_the_clean_stack": -0.78}], "new_bonds_angstrom": {"Hf1–O226": 2.06, "Hf6–O79": 2.26, "Hf19–O226": 2.0, "Hf23–O226": 2.18, "Hf24–O77": 2.76, "Hf33–O47": 2.04}, "broken_bonds_angstrom": {"Hf1–O79": 3.13, "Hf19–O47": 3.92, "Hf33–O106": 2.83}, "largest_move_of_a_host_atom_angstrom": {"within 5 Å": 2.02, "beyond": 0.39}, "included_correction_for_periodic_images_eV": 0.11, "near_atoms_angstrom": {"O200": [-0.32, -0.58, 0.12], "Si152": [0.51, 0.19, 1.28], "Si155": [-1.84, -0.58, -0.48], "O110": [1.81, 0.95, 0.68], "O174": [-0.35, 1.34, 2.06], "O192": [-1.96, 0.51, -1.63], "O68": [0.92, -0.86, 2.45], "O182": [-2.74, -0.16, 0.79], "O196": [-2.46, -2.03, -0.95], "O44": [1.8, 1.45, -2.48], "Si144": [2.39, 2.47, 0.92], "O116": [2.42, -2.79, -1.22], "Si121": [-3.33, -1.06, 1.96], "Si126": [-2.41, 0.82, -3.17], "O90": [-2.3, 3.42, -0.38], "Si133": [0.43, -1.24, 3.94], "O210": [1.38, 0.52, -5.3], "O226": [-0.35, -2.24, -5.03], "O209": [1.96, -3.77, -3.54], "Hf23": [-2.5, -1.98, -5.28], "Hf1": [0.31, -0.78, -6.33], "Hf19": [0.89, -3.8, -5.17], "O71": [-0.56, -4.92, -4.25], "O215": [-1.01, 0.99, -6.52], "O43": [1.78, -2.51, -6.55], "O195": [-3.47, 1.91, -6.09], "O47": [-1.6, -1.35, -6.96], "O77": [-3.88, -0.71, -6.29], "O198": [2.58, -5.19, -5.72], "O79": [3.14, -0.15, -7.52], "Hf33": [-2.62, 0.24, -7.73], "O224": [0.57, -0.73, -8.33], "O100": [0.28, -4.9, -6.87], "Hf3": [3.4, 1.87, -7.67], "Hf20": [-4.4, 3.62, -6.91], "Hf6": [5.27, -0.89, -7.35], "O219": [-1.2, 1.44, -9.06], "Hf35": [2.42, -1.28, -9.0], "O106": [-3.64, 2.74, -8.59], "O107": [-4.51, 0.21, -8.65], "O189": [-2.08, -0.81, -9.51], "Hf38": [-4.92, 1.86, -9.79]}}, "higher_forms_without_the_electronic_search": {"r²SCAN": [{"eV_higher": 0.44, "net_spin_moment_mu_B": 0, "new_bonds_angstrom": {"Hf24–O206": 2.03, "Hf36–O206": 2.43, "Hf40–O162": 2.0, "Si129–O226": 1.6, "Si154–O226": 1.6}, "broken_bonds_angstrom": {"Hf24–O195": 3.21, "Hf40–O207": 3.43, "Si129–O206": 3.39, "Si154–O162": 3.04}}]}}], "to_add_to_HSE06's_formation_energies_eV": {"with O from amorphous SiO₂ that is in equilibrium with the element Si": 4.29}, "agreement_of_the_functionals": {"formation_energies_of_one_sign": "3 of 5"}, "run_times": ["r²SCAN relaxation in our DFT code, 34 runs (225 to 226 atoms): 109 to 1,811 s each on 16 vCPUs (AMD EPYC, AMD EPYC 9755, Intel Xeon, Intel Xeon 6975P-C, Intel Xeon Platinum 8488C).", "search of the defect's forms with the learned potential PET-MAD, 2 runs (226 atoms): 373 to 499 s each on 16 vCPUs (Intel Xeon).", "r²SCAN single point with a search for lower states in our DFT code, 6 runs (225 to 226 atoms): 203 to 749 s each on 16 vCPUs (AMD EPYC, Intel Xeon, Intel Xeon 6975P-C).", "r²SCAN rough single points on the proposed forms in our DFT code, 7 runs (226 atoms): 52 to 603 s each on 16 vCPUs (AMD EPYC, Intel Xeon).", "relaxations with a learned potential, and not DFT, 8 runs (226 atoms): 7 to 17 s each on one shared H100.", "HSE06 relaxation in our DFT code, 7 runs (225 to 226 atoms): 323 to 4,865 s each on 16 vCPUs (AMD EPYC, Intel Xeon).", "HSE06 single point with a search for lower states in our DFT code (225 atoms): 48 s on one H200.", "HSE06 relaxation in our DFT code, 3 runs (226 atoms): 1,128 to 2,506 s each on 32 vCPUs (AMD EPYC, Intel Xeon).", "HSE06 single point with a search for lower states in our DFT code, 5 runs (226 atoms): 1,040 to 2,593 s each on 32 vCPUs (AMD EPYC, Intel Xeon).", "HISS single point with a search for lower states in our DFT code, 5 runs (226 atoms): 64 to 82 s each on one H100.", "HISS single point with a search for lower states in our DFT code (225 atoms): 75 s on one H200.", "TASK single point with a search for lower states in our DFT code, 5 runs (226 atoms): 15 to 16 s each on one H100.", "TASK single point with a search for lower states in our DFT code (225 atoms): 191 s on 16 vCPUs (AMD EPYC).", "HSE06 single point with a search for lower states in our DFT code, 3 runs (226 atoms): 51 to 67 s each on one H100.", "r²SCAN relaxation in our DFT code (225 atoms): 17 s on one H100.", "HSE06 relaxation in our DFT code, 6 runs (450 to 451 atoms): 43 to 216 s each on one H100."]}